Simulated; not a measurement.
{"guest": "H", "face": "Ru(10-10)", "about": "H on the face and between the atoms under it. That bears on whether it gathers at the face of a growing film of Ru, or is buried in it.", "coverage": "1 H atom in the cell, or 1.4 on each nm²", "method": "Plane-wave PAW DFT in VASP 6.6.1, with its usual datasets at 450 eV. rev-vdW-DF2 made the structures, from the proposals of the learned potential PET-MAD. RPBE, BEEF-vdW and r²SCAN+rVV10 are single points on those, with all lengths scaled to each one's own lattice. The face is an ideal one, in a small cell with no other defect, and energies are electronic unless they say otherwise. The slab is Ru60, 10.0 Å thick with its lowest 18 atoms held, in a cell of 0.69 nm² by 23.7 Å. Its k-mesh is 3×3 for structures and 4×4 shifted for energies, which are extrapolated from a Gaussian smearing of 0.2 eV, and have a dipole correction. The slab's runs have no spin, and each state was tested for a magnet from one start in rev-vdW-DF2. Against rev-vdW-DF2's, lengths are +0.9% in RPBE, +0.8% in BEEF-vdW, -0.3% in r²SCAN+rVV10. A depth is measured from the surface that a ball of radius 4 Å traces as it rolls over the film's nuclei. An atom is on the face where that is negative, shallow down to 2.15 Å, and deep from there to 4.3 Å.", "search": "PET-MAD relaxed 181 starts of the atom, on the face and under it, and found 10 minima that leave the other atoms on their sites. DFT relaxed the lowest few of each zone. A zone's state is the lowest that ended there. Any structure in which whole planes of the film had slid was set aside, even if lower, since these values are for the unfaulted film. PET-MAD then tried 11 bands between near minima, and 48 pushes of the atom. A top is the highest saddle that DFT converged on the lowest route that was found between two states, and was followed down on both sides. A route may begin at any site on the face whose depth is less than −0.8 Å, since moves along the face are taken to be easier. A lower state or route may exist, and a hop this near the face needn't have the bulk's barrier.", "known_errors": ["Our check against measurements, mostly quoted ones, had only lone atoms in pure metals, with no halogen and only two on a lattice site. It added the interstitials' zero-point energies. For the deepest H's energy against the enthalpy of solution in the bulk, in 14 cases (H), rev-vdW-DF2 was off by a mean 0.11 eV (24% of their mean size), and by 21% in the changes between them, which met our mark. The first figure is 42% in RPBE, 52% in BEEF-vdW and 23% in r²SCAN+rVV10. For the face's state against the deepest, beside the enthalpy of segregation, in 15 cases (C, S, Si and H), rev-vdW-DF2 was off by a mean 0.29 eV (23% of their mean size), and by 56% in the changes between them, which missed our mark. The first figure is 25% in RPBE, 25% in BEEF-vdW and 30% in r²SCAN+rVV10. Those on a lattice site were off by 0.70 eV (50%) and 0.75 eV (79%), against measurements that we had marked beforehand as weak.", "For the barriers against measured ones, most of which are of diffusion in the bulk and were set beside the inner hop's, in 15 cases (C, H, N and O), rev-vdW-DF2 was off by a mean 0.24 eV (18% of their mean size), and by 34% in the changes between them, which missed our mark. The first figure is 17% in RPBE, 19% in BEEF-vdW and 19% in r²SCAN+rVV10.", "In random samples, the differences between a case's states and tops moved by a mean 0.01 eV (1% of their mean size) and at most 0.10 eV, in 174 cases, with two more k-points each way in rev-vdW-DF2. Lone atoms' formation energies then moved by a mean 0.01 eV (1% of their mean size) and at most 0.14 eV, in 171 cases. The Bader charges' grid wasn't tested.", "Our DFT code, a second code with its own datasets, differed on the energies between states and tops by a mean 0.02 eV (1% of their mean size) and at most 0.14 eV, in 122 cases, and in r²SCAN+rVV10 by a mean 0.02 eV (1% of their mean size) and at most 0.15 eV, in 122 cases. It didn't repeat the formation energies.", "On lattice sites, a larger slab moved those differences in rev-vdW-DF2 by a mean 0.11 eV (13% of their mean size) and at most 0.53 eV, in 18 cases, and the formation energies by a mean 0.09 eV (5% of their mean size) and at most 0.59 eV, in 20 cases.", "Between the atoms, a larger slab moved those differences in rev-vdW-DF2 by a mean 0.08 eV (4% of their mean size) and at most 0.37 eV, in 9 cases, and the formation energies by a mean 0.05 eV (4% of their mean size) and at most 0.20 eV, in 9 cases.", "With three times the starts, on the same potential, 1 of 119 states and 1 of 15 tops were new or over 0.05 eV lower."], "states": {"on the face": {"formation_energy_eV": {"from": "½ H2, in the gas", "rev-vdW-DF2": -0.56, "RPBE": -0.43, "BEEF-vdW": -0.38, "r²SCAN+rVV10": -0.65, "range": "0.27 eV, 53% of their mean size", "signs": "agree"}, "in_rev-vdW-DF2": {"depth_Å": -1.43, "height_over_the_clean_face's_outermost_atoms_Å": 0.93, "nearest_neighbours_Å": {"Ru": [1.86, 1.86, 2.04]}, "bader_charge_e": -0.23, "largest_move_of_a_film_atom_Å": 0.04, "strain_energy_of_the_film_without_its_guests_on_the_structures_mesh_eV": 0.02, "wavenumbers_cm-1": "405 835 1193", "it_and_its_neighbours_Å": "H 0.00 0.00 0.93; Ru -1.36 0.90 0.02; Ru 1.36 0.90 0.02; Ru 0.00 -1.27 -0.67"}}, "shallow": {"formation_energy_eV": {"from": "½ H2, in the gas", "rev-vdW-DF2": 0.5, "RPBE": 0.57, "BEEF-vdW": 0.62, "r²SCAN+rVV10": 0.44, "range": "0.18 eV, 34% of their mean size", "signs": "agree"}, "energy_over_that_on_the_face_eV": {"rev-vdW-DF2": 1.06, "RPBE": 0.99, "BEEF-vdW": 1.0, "r²SCAN+rVV10": 1.09, "range": "0.10 eV, 10% of their mean size", "signs": "agree"}, "in_rev-vdW-DF2": {"depth_Å": 0.8, "height_over_the_clean_face's_outermost_atoms_Å": -1.32, "nearest_neighbours_Å": {"Ru": [1.81, 1.89, 1.89, 1.98, 2.01, 2.01]}, "bader_charge_e": -0.15, "largest_move_of_a_film_atom_Å": 0.08, "strain_energy_of_the_film_without_its_guests_on_the_structures_mesh_eV": 0.15, "wavenumbers_cm-1": "827 940 1021", "it_and_its_neighbours_Å": "H 0.00 0.00 -1.32; Ru 0.00 -1.18 0.04; Ru 1.41 1.06 -0.65; Ru -1.41 1.06 -0.65; Ru 0.00 1.03 -3.02; Ru -1.38 -1.14 -2.24; Ru 1.38 -1.14 -2.24"}}, "deep": {"formation_energy_eV": {"from": "½ H2, in the gas", "rev-vdW-DF2": 0.39, "RPBE": 0.47, "BEEF-vdW": 0.52, "r²SCAN+rVV10": 0.33, "range": "0.19 eV, 44% of their mean size", "signs": "agree"}, "energy_over_that_on_the_face_eV": {"rev-vdW-DF2": 0.96, "RPBE": 0.9, "BEEF-vdW": 0.9, "r²SCAN+rVV10": 0.98, "range": "0.08 eV, 9% of their mean size", "signs": "agree"}, "in_rev-vdW-DF2": {"depth_Å": 3.19, "height_over_the_clean_face's_outermost_atoms_Å": -3.82, "nearest_neighbours_Å": {"Ru": [1.92, 1.92, 1.92, 1.95, 1.95, 1.96]}, "bader_charge_e": -0.17, "largest_move_of_a_film_atom_Å": 0.06, "strain_energy_of_the_film_without_its_guests_on_the_structures_mesh_eV": 0.1, "wavenumbers_cm-1": "807 929 948", "it_and_its_neighbours_Å": "H 0.00 0.00 -3.82; Ru 0.00 -1.10 -5.39; Ru 1.38 1.09 -4.60; Ru -1.38 1.09 -4.60; Ru -1.38 -1.09 -2.97; Ru 1.38 -1.09 -2.97; Ru 0.00 1.09 -2.19"}}}, "barriers": {"rates": "By transition-state theory for one atom, at kT/h over the highest in free energy of the top and the two states, with no tunnelling or count of equivalent paths. Only that atom vibrates, harmonically and as in rev-vdW-DF2, with modes under 50 cm⁻¹ raised to that. At a top it has the two modes across its own motion.", "°C": [200, 300, 400], "from the face to the shallow state": {"route": "PET-MAD's route has 1 saddle.", "inward": {"barrier_eV": {"rev-vdW-DF2": 1.19, "RPBE": 1.12, "BEEF-vdW": 1.13, "r²SCAN+rVV10": 1.22, "range": "0.10 eV, 9% of their mean size"}, "rev-vdW-DF2_zero_point_change_to_the_top_eV": 0.05, "rev-vdW-DF2_prefactor_at_300_°C_per_s": "6.6e+12", "log10_rate_constant_per_s": {"rev-vdW-DF2": [-0.4, 1.9, 3.5], "RPBE": [0.3, 2.5, 4.0], "BEEF-vdW": [0.2, 2.4, 4.0], "r²SCAN+rVV10": [-0.8, 1.6, 3.3], "range": [1.1, 0.9, 0.7]}}, "outward": {"barrier_eV": {"rev-vdW-DF2": 0.13, "RPBE": 0.13, "BEEF-vdW": 0.13, "r²SCAN+rVV10": 0.14, "range": "0.01 eV, 8% of their mean size"}, "rev-vdW-DF2_zero_point_change_to_the_top_eV": 0.03, "rev-vdW-DF2_prefactor_at_300_°C_per_s": "9.0e+12", "log10_rate_constant_per_s": {"rev-vdW-DF2": [11.2, 11.5, 11.8], "RPBE": [11.3, 11.6, 11.8], "BEEF-vdW": [11.2, 11.5, 11.8], "r²SCAN+rVV10": [11.2, 11.5, 11.8], "range": [0.1, 0.1, 0.0]}}, "top_in_rev-vdW-DF2": {"depth_Å": 0.13, "height_over_the_clean_face's_outermost_atoms_Å": -0.68, "nearest_neighbours_Å": {"Ru": [1.68, 1.72, 1.72]}, "bader_charge_e": -0.21, "largest_move_of_a_film_atom_Å": 0.22, "strain_energy_of_the_film_without_its_guests_on_the_structures_mesh_eV": 0.39, "wavenumbers_cm-1": "1590 1652", "it_and_its_neighbours_Å": "H 0.00 0.00 -0.68; Ru 0.00 -1.51 0.07; Ru -1.45 0.92 -0.67; Ru 1.45 0.92 -0.67"}, "minima_on_its_two_sides_in_rev-vdW-DF2": {"outer": {"is": "on the face", "depth_Å": -1.23, "eV_against_the_top_on_the_structures_mesh": -1.07}, "inner": {"is": "shallow", "depth_Å": 0.79, "eV_against_the_top_on_the_structures_mesh": -0.13}}}, "from the shallow state to the deep state": {"route": "PET-MAD's route has 2 saddles, of which DFT tried the highest 2. DFT tried the tops of 2 routes.", "inward": {"barrier_eV": {"rev-vdW-DF2": 0.61, "RPBE": 0.59, "BEEF-vdW": 0.59, "r²SCAN+rVV10": 0.64, "range": "0.05 eV, 8% of their mean size"}, "rev-vdW-DF2_zero_point_change_to_the_top_eV": 0.05, "rev-vdW-DF2_prefactor_at_300_°C_per_s": "8.9e+12", "log10_rate_constant_per_s": {"rev-vdW-DF2": [6.0, 7.2, 8.1], "RPBE": [6.2, 7.4, 8.2], "BEEF-vdW": [6.1, 7.4, 8.2], "r²SCAN+rVV10": [5.6, 6.9, 7.8], "range": [0.6, 0.5, 0.4]}}, "outward": {"barrier_eV": {"rev-vdW-DF2": 0.71, "RPBE": 0.68, "BEEF-vdW": 0.68, "r²SCAN+rVV10": 0.75, "range": "0.07 eV, 10% of their mean size"}, "rev-vdW-DF2_zero_point_change_to_the_top_eV": 0.05, "rev-vdW-DF2_prefactor_at_300_°C_per_s": "8.7e+12", "log10_rate_constant_per_s": {"rev-vdW-DF2": [4.8, 6.2, 7.2], "RPBE": [5.1, 6.5, 7.4], "BEEF-vdW": [5.1, 6.5, 7.4], "r²SCAN+rVV10": [4.4, 5.9, 7.0], "range": [0.7, 0.6, 0.4]}}, "top_in_rev-vdW-DF2": {"depth_Å": 1.94, "height_over_the_clean_face's_outermost_atoms_Å": -2.4, "nearest_neighbours_Å": {"Ru": [1.67, 1.67, 1.68]}, "bader_charge_e": -0.19, "largest_move_of_a_film_atom_Å": 0.15, "strain_energy_of_the_film_without_its_guests_on_the_structures_mesh_eV": 0.38, "wavenumbers_cm-1": "1751 1793", "it_and_its_neighbours_Å": "H 0.00 0.00 -2.40; Ru -1.47 0.76 -2.20; Ru 1.47 0.76 -2.20; Ru 0.00 -1.56 -3.03"}, "minima_on_its_two_sides_in_rev-vdW-DF2": {"outer": {"is": "shallow", "depth_Å": 0.8, "eV_against_the_top_on_the_structures_mesh": -0.63}, "inner": {"is": "deep", "depth_Å": 2.61, "eV_against_the_top_on_the_structures_mesh": -0.28}}}}, "run_times": ["a search with the learned potential PET-MAD, 6 runs (60 to 61 atoms): 5 to 496 s each on 16 vCPUs (AMD EPYC, Intel Xeon).", "rev-vdW-DF2 single point on a slab in our DFT code, 6 runs (60 to 61 atoms): 58 to 335 s each on 16 vCPUs (AMD EPYC, Intel Xeon).", "r²SCAN+rVV10 single point on a slab in our DFT code, 6 runs (60 to 61 atoms): 194 to 822 s each on 16 vCPUs (AMD EPYC, Intel Xeon)."]}